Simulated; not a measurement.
{"formula": "YF3", "space_group": "P-3c1", "property": "point defect", "of": {"defect": "Mg on Y's site"}, "method": {"name": "r²SCAN supercell at one k-point, searched from several starting structures in PBEsol, corrected for its size, and set against HSE06's band edges", "program": "VASP 6.6.1, with our DFT code for the band edges and the permittivity, and pydefect 0.10.1 for the correction", "known_error": "Twenty-four acceptors' levels were 0.26 eV from measured ones on average, and mostly too deep; formation energies were 0.5 eV off for Schottky and Frenkel pairs, nearly all in halides, and a like calculation of neutral oxygen vacancies was 0.8 eV off."}, "notes": ["Charges from +1 to −1 were calculated, in a supercell of 72 atoms whose images lie 9.7 Å apart. There, at one mean-value k-point, away from Γ, VASP relaxed eight defect structures with PBEsol, and then, with r²SCAN, the best at each charge that the defect held. A relaxation stops, often at its first step in the second functional, once it is predicted to gain under 4 meV more in the first or 8 meV in the second, and that gain is counted. One that runs out of steps may have up to 50 meV left. The size correction (after Kumagai and Oba) uses a static permittivity of 12.5 to 14.4 by axis.", "Only the nearest neighbours are listed, so longer bonds may be left out.", "The remaining notes are on the crystal's structure and ground state.", "A real form can lie above another if it is made at high pressure or temperature. DFT can also misrank two forms, as r²SCAN puts rutile above anatase, and hcp Co above bcc.", "The gap of a halide in r²SCAN is typically 25 to 35% too narrow, by our tests."], "caution": "Some of these results are doubtful; see the notes after them.", "values": {"stable_charges": null, "transition_levels": null, "formation_energy_with_fermi_level_at_valence_band_top_eV": null, "formation_energy_with_fermi_level_in_mid_gap_eV": null}, "structure": {"cell": {"a": 6.765, "c": 6.95}, "sites": [["Y", "6f", 0.3458, 0, 0.25], ["F", "2a", 0, 0, 0.25], ["F", "4d", "1/3", "2/3", 0.1822], ["F", "12g", 0.0675, 0.3742, 0.9211]], "relaxed_in": "r²SCAN", "starting_structure": "a calculated one from the Materials Project"}, "ground_state": {"method": "r²SCAN", "program": "our DFT code", "energy_above_hull_meV_per_atom": 27, "magnetic_order": "none"}, "notes_on_the_results": {"notes": ["The band edges are HSE06's, by our DFT code, 10.0 eV apart. Aligned by the mean electrostatic potential, HSE06's valence-band top lies 1.08 eV below r²SCAN's, and its conduction-band bottom 0.48 eV above r²SCAN's, whose gap is 8.46 eV with the supercell's settings. Unless it is said below, a deep level stays put while those edges move, so its depth changes by that edge's shift.", "The defect's levels aren't settled, since at a charge of +1 the whole cell rearranged. Started from the same rearrangement, the perfect supercell gains nothing that matters in PBEsol, so the rearrangement is the defect's own, and reaches too far for this cell.", "The study goes on without counting those runs of the defect, so none of the numbers below is settled. That leaves no calculated state at a charge of +1, though one there may be stable. It may lie far lower, so any formation energy below may be far too high, and any charge beyond those that were calculated is a guess. As the Fermi level rises through the gap, the defect's charge goes from 0 to −1. (0/−1) lies 2.68 eV above the valence-band top and 7.33 eV below the conduction-band bottom: its hole traps itself on a single F (one with 1 Mg and 2 Y neighbours). That comes from the closed shell's own orbital, counted from the band edge, which avoids the self-interaction that spreads such a carrier. This level moves with that edge, so HSE06's shift is no part of its depth.", "At a charge of −1, it has 7 F at 2.08 to 2.30 Å, where Y had 9 F at 2.26 to 2.47 Å (of which 2 F are now 2.95 Å away). At a charge of 0 the defect has the trapped hole. 71% of its orbital is on one F, with 23% on another F nearby. The first F's bond to Mg, of 2.16 Å, shortens by 0.18 Å, and its 2 bonds to Y, of 2.28 Å, lengthen by between 0.71 and 0.84 Å. The F moves 0.83 Å relative to those neighbours.", "Formation energy, not settled: −0.87 eV with the Fermi level in mid-gap (1.46 eV at the valence-band top and −5.88 eV at the conduction-band bottom), under the conditions of growth that favour the defect most, with chemical potentials, counted from the elements at 0 K, of −9.33 eV for Mg and −14.57 eV for Y, in equilibrium with F₂ gas at 1000 K and 1 bar and solid MgF₂ from the Materials Project. Where the energy is below zero, the defect would form until it had moved the Fermi level.", "At a charge of 0 the defect can capture an electron from the conduction-band bottom, which frees 7.33 eV. Its luminescence isn't settled, since its levels aren't, so these numbers are only for information. The atoms then move, by 9.9 amu^½ Å in mass-weighted distance, and give 2.90 eV to phonons, so the emission peaks at 4.44 eV. Of that relaxation, 0.65 eV is the correction for the cell's size, mostly for the ions' polarisation beyond it. The motion and its forces are only those within the cell. By the forces that set off that motion, the phonons' mean energy is 46 meV, and so the Huang–Rhys factor is 63. That makes the band 0.86 eV wide at half its height in the cold, and 1.02 eV at 300 K. The two states' parabolas cross 1.7 eV up, which is the classical barrier to capture without light. Any error in HSE06's gap passes into these energies.", "At a charge of +1 at least one starting structure didn't settle, or rearranged the whole cell, and is left out.", "These further numbers aren't settled. A state at a charge of +1 isn't counted, since the whole cell rearranged. If it is counted, then by r²SCAN's own states, at +1, 0 and −1, without the trapped one, (+1/−1) lies 1.23 eV above the valence-band top.", "The remaining notes are on the crystal's structure and ground state.", "The crystal lies 27 meV per atom above another structure of this formula, a measured one (COD 4124705) in space group Pnma."]}, "run_times": {"this_property": ["Our DFT code, r²SCAN single point (24 atoms, 48 k-points): 8 s on 4 vCPUs (Intel Xeon 6975P-C).", "Our DFT code, HSE06 single point (24 atoms, 18 k-points): 24 s on 16 vCPUs (AMD EPYC).", "Our DFT code, r²SCAN single point with band energies (24 atoms, 5×5×5 k-mesh, bands at 4 k-points): 8 s on 4 vCPUs (AMD EPYC 9R45).", "Our DFT code, r²SCAN DFPT Γ-point phonons, permittivity and Born charges with their ground state (24 atoms, 48 k-points, further k-points of its own for the field's response): 49 s on 16 vCPUs (AMD EPYC).", "pydefect, finite-size charge corrections, 19 runs: 2 to 6 s each on 4 vCPUs (AMD EPYC), summing to 60 s.", "Its runs, timed or not, include those on the perfect crystal, and any on an element, but not those behind its hull of competing phases."]}}